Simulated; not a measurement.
{"formula": "TmAu3", "space_group": "Pmmn", "property": "relaxed structure and ground state", "method": {"name": "SCAN", "program": "VASP 6.6.1", "in_general": "The crystal is relaxed with density functional theory in VASP, a plane-wave PAW code, using SCAN, a meta-GGA functional, with spin. DFT starts from a learned potential's guess (PET-MAD or PET-OMat) where that lies near the starting structure, and from the starting structure too where the guess goes far. A few collinear magnetic orders are tried wherever a moment survives, and the relaxation keeps the starting symmetry unless such an order lowers it. All this is at 0 K, for perfectly ordered crystals, without zero-point energy, spin–orbit coupling, a Hubbard U or long-range dispersion forces. VASP gives the energies, forces and stresses, and our own optimiser moves the atoms and the cell, with the stress corrected for the finite cutoff.", "caveats": ["Holding 4f in the core can leave false steps in formation energy against La and Lu, which keep it in the valence. We haven't measured them in SCAN. A frozen 4f shell overstates the lanthanides' contraction. In our r²SCAN tests against measured cells, insulators' volumes were typically 2% too large with Pr or Nd and 1 to 2% too small with Dy to Tm, against 0.5% too large with Y, La or Lu.", "Our PAW files hold the 4f electrons of Tm in the core, as those of a trivalent ion, so its 4f moments and levels are left out unless a method treats that shell by name."]}, "notes": ["Tm is calculated as trivalent, with its 4f electrons held in the core, so their moment and levels are left out.", "Holding 4f in the core can leave false steps in formation energy against La and Lu, which keep it in the valence. We haven't measured them in SCAN. A frozen 4f shell overstates the lanthanides' contraction. In our r²SCAN tests against measured cells, insulators' volumes were typically 2% too large with Pr or Nd and 1 to 2% too small with Dy to Tm, against 0.5% too large with Y, La or Lu."], "values": {"volume_Å3_per_atom": 18.67, "density_g_per_cm3": 16.89, "formation_energy_eV_per_atom": -0.87, "band_gap_eV": 0.0, "magnetic_order_without_4f_moments": "none"}, "structure": {"origin_choice": 2, "cell": {"a": 4.95, "b": 5.983, "c": 5.044}, "sites": [["Tm", "2a", 0.25, 0.25, 0.1541], ["Au", "2b", 0.25, 0.75, 0.1603], ["Au", "4e", 0.25, 0.5062, 0.6593]], "relaxed_in": "SCAN", "starting_structure": "a calculated one from the Materials Project", "before_relaxation": {"space_group": "Pmmn", "origin_choice": 2, "cell": {"a": 4.958, "b": 6.078, "c": 5.097}, "sites": [["Tm", "2a", 0.25, 0.25, 0.1543], ["Au", "2b", 0.25, 0.75, 0.1644], ["Au", "4e", 0.25, 0.5051, 0.6612]]}}, "notes_on_the_results": {"notes": ["Relaxed TmAu₃: space group Pmmn, 8 atoms in the primitive cell, 18.67 Å³ per atom, 16.89 g/cm³", "Neighbours: Tm has 12 Au at 2.93 to 3.02 Å [anticuboctahedron]. Au1 has 8 Au (2 at 2.91, 2 at 2.92 and 4 at 3.05 Å) and 4 Tm (2 at 2.94 and 2 at 2.99 Å) [anticuboctahedron]. Au2 has 8 Au at 2.91 to 3.07 Å and 4 Tm (1 at 2.93, 1 at 2.97 and 2 at 3.02 Å) [anticuboctahedron].", "Formation energy: −0.870 eV per atom, from hcp Tm (space group P6_3/mmc, with weak ferromagnetic 5d moments in SCAN) and fcc Au (space group Fm-3m).", "Magnetism: no moments. No lower state came from starting with parallel spins. Tm's 4f moment is left out, since its 4f electrons are held in the core.", "Band gap (SCAN): none, so it is a metal. The density of states at the Fermi level, averaged over about 0.1 eV, is 0.30 per eV per atom."]}, "run_times": {"this_calculation": ["The learned potential PET-OMat, first guess at the structure, which DFT may not use (8 atoms): 9 s on 4 vCPUs (AMD EPYC).", "VASP, SCAN single point, 3 runs (8 atoms, light settings): from 97 s (36 k-points, spin-polarised) to 4.1 min (160 k-points, spin-polarised) on 4 vCPUs (AMD EPYC), summing to 7.7 min.", "VASP, SCAN single point (8 atoms, 300 k-points): 2.9 min on 16 vCPUs (Intel Xeon).", "The learned potential PET-OMat, finite-difference Hessian to precondition DFT's relaxation, 2 runs (8 atoms): 10 to 12 s each on 4 vCPUs (AMD EPYC).", "VASP, SCAN relaxation, 2 runs (8 atoms): 4.9 min (150 k-points, 5 steps) and 5.8 min (300 k-points, 3 steps) on 16 vCPUs (AMD EPYC).", "VASP, SCAN single point with band energies (8 atoms, 300 k-points, bands at 170 k-points): 7.4 min on 16 vCPUs (AMD EPYC).", "Together these used 6.2 vCPU-hours."]}}